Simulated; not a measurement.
{"formula": "SnGe2As3", "space_group": "C2/m", "property": "effective masses", "method": {"name": "r²SCAN+rVV10 without spin–orbit coupling or phonons, as the bare bands' conductivity masses, averaged over each edge's carriers at 300 K", "program": "The DFT code and BoltzTraP2 26.3.1"}, "notes": ["A carrier's mass is the harmonic mean over directions.", "The distance to the next band is the least at one k-point, among the states within 0.1 eV of the edge.", "Coordinates of k are in the reciprocal axes of the conventional cell."], "caution": "Some of these results are doubtful; see the notes after them.", "values": {"electron_mass_mₑ": 0.11, "electron_masses_by_direction_mₑ": {"at 12° from the normal to the bc plane": 0.082, "along b": 0.1, "at 12° from c": 0.24}, "electron_mass_within_layers_mₑ": 0.1, "electron_density_of_states_mass_mₑ": 0.11, "effective_density_of_conduction_states_at_300_K_per_cm3": 9.5e+17, "conduction_bottom_at": "zone-boundary point k = (1, 0, −0.5)", "distance_to_the_next_conduction_band_eV": 0.2, "hole_mass_mₑ": 0.3, "hole_masses_by_direction_mₑ": {"at 2° from a": 0.14, "along b": 0.51, "at 2° from the normal to the ab plane": 1.6}, "hole_mass_within_layers_mₑ": 0.47, "hole_density_of_states_mass_mₑ": 0.92, "effective_density_of_valence_states_at_300_K_per_cm3": 2.2e+19, "valence_top_at": "zone-boundary point k = (1, 0, −0.5)", "distance_to_the_next_valence_band_eV": 0.37}, "structure": {"cell": {"a": 16.447, "b": 3.865, "c": 9.736, "beta": 103.03}, "sites": [["Sn", "4i", 0.2476, 0, 0.2867], ["Ge", "4i", 0.1251, 0, 0.4213], ["Ge", "4i", 0.4326, 0, 0.9137], ["As", "4i", 0.15, 0, 0.0319], ["As", "4i", 0.1432, 0, 0.6786], ["As", "4i", 0.4645, 0, 0.6754]], "relaxed_in": "r²SCAN+rVV10", "starting_structure": "a calculated one, made by putting other elements into a structure from the Materials Project or the Crystallography Open Database and relaxing it with the learned potential PET-OMat"}, "ground_state": {"method": "r²SCAN+rVV10", "program": "dft", "energy_above_hull_meV_per_atom": 30, "magnetic_order": "none"}, "notes_on_the_results": {"notes": ["The gap of these bands, 0.25 eV, is well under HSE06's with spin–orbit coupling, 0.51, so a light band's mass is probably too light.", "The remaining notes are on the crystal's structure and ground state.", "In r²SCAN+rVV10, a gap as narrow as this crystal's is often half the real one, or less."], "on_the_method": {"known_error": "These bands' gap is far from HSE06's, which our tests don't cover, and a light band's mass can then be off by a factor of two or more."}}, "run_times": {"this_property": ["r²SCAN+rVV10 single point with band energies, 6 runs (12 atoms, 96 k-points): from 13 s (bands at 60 k-points) to 37 s (bands at 320 k-points) on 16 vCPUs (AMD EPYC), summing to 2.2 min.", "r²SCAN+rVV10 single point with band energies (12 atoms, 96 k-points, bands at 1 k-point): 13 s on 4 vCPUs (AMD EPYC).", "BoltzTraP2, band interpolation and Boltzmann transport (12 atoms, 4 bands, 634 irreducible k-points): 40 s on 4 vCPUs (AMD EPYC).", "Together these used 39 vCPU-minutes."]}}